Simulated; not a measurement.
{"material": "amorphous As₄₃Te₃₂Se₂₅", "family": "infrared chalcogenide glasses", "design": {"base": "As", "second": "Se", "second_percent": 25, "third": "Te", "third_percent": 32, "fourth": null, "fourth_percent": 0}, "nominal_atomic_percent": {"As": 43.0, "Se": 25.0, "Te": 32.0}, "method": "One cell of this glass, which learned potentials quenched from the melt and DFT then relaxed. One cell's values scatter about the glass's. The melts were cooled under a load, which was chosen to bring six trial glasses near their measured densities. So fast a quench leaves more disorder than a real glass has, and the composition may really crystallise or unmix. VASP then calculated the cells in r²SCAN+rVV10 at one k-point, without spin. A cell counts as relaxed if no force is over 0.15 eV/Å. A learned potential proposes how the ions follow a strain or a field, and directions in which it slides are pinned. That can leave one cell's modulus a fifth too high. The moduli are Voigt's averages, an upper bound. Neighbours are counted within 0.4 Å of the sum of their covalent radii but not across four-membered rings, and their means are over the atoms. The mean bond length averages each kind of bond's median. The formation energy is from the elements' crystals and molecules, whose runs had their own cutoff and k-meshes, with no correction. The electrons' responses are plain r²SCAN's. The spectrum is of independent electrons on a finer mesh, with the empty bands raised by HSE06's shift. Tauc's line is fitted where α is 100,000 to 400,000 per cm. The index is at 1550 nm, from that spectrum alone. The index leaves out the defects' absorption, below the Tauc gap or under 0.25 eV in r²SCAN. A nearly gapless cell's index can be a fifth from the others'.", "check_against_measurements": {"summary": "Against measurements on chalcogenide films and glasses, this method's mean error, and its root-mean-square error in a change, were: density 3% low and 4% (32 cases, and 1 with no value); Young's modulus 14% low and 20% (32 cases); index 7% high and 11% (18 cases); dielectric constant κ 4% high and 24% (8 cases, and 2 with no value); Tauc gap 22% low and 29% (27 cases). Over amorphous materials of all sorts, they were 1% high and 2% for 50 bond lengths, and 1% high and 13% for 53 coordination numbers. Between like materials the Tauc gap did no better than predicting no change. There were too few cases to judge dielectric constant κ. No formation energy or thermal conductivity was compared.", "properties": {"density": {"bar": "met", "least_change_taken_as_resolved": "10%"}, "Young's modulus": {"bar": "missed, with an error in a change of 20%, against a bar of 13% and 44% for predicting no change", "least_change_taken_as_resolved": "22%"}, "refractive index": {"bar": "missed, with an error in a change of 11%, against a bar of 3.5% and 22% for predicting no change", "least_change_taken_as_resolved": "13%"}, "mean bond length": {"bar": "missed, with an error in a change of 2.7% among films, against a bar of 2% and 22% for predicting no change", "least_change_taken_as_resolved": "4%"}, "mean coordination number": {"bar": "missed, with an error in a change of 13% (15% among films), against a bar of 10% and 69% for predicting no change", "least_change_taken_as_resolved": "17%"}}, "failed": {"Tauc gap, between like materials": "an error in a change of 29%, against a bar of 9% and 24% for predicting no change"}}, "atoms_in_the_cell": {"As": 44, "Se": 25, "Te": 32}, "density_g_per_cm3": 4.962, "youngs_modulus_gpa": 17.806, "mean_coordination": 2.495, "mean_bond_length_angstrom": 2.552, "formation_energy_ev_per_atom": 0.058, "bulk_modulus_gpa": 14.649, "shear_modulus_gpa": 6.862, "failures": [], "structure_from_the_learned_potential": {"cubic_cell_side_angstrom": 14.567, "positions_angstrom": {"As": [[6.303, 4.468, 1.585], [8.159, 10.722, 12.416], [9.332, 12.518, 8.336], [0.788, 1.833, 11.344], [4.919, 6.071, 7.638], [13.027, 8.828, 0.304], [1.949, 12.025, 11.874], [4.029, 0.209, 5.481], [5.672, 13.248, 4.431], [8.572, 6.005, 14.287], [7.305, 3.901, 13.918], [9.811, 14.142, 3.944], [11.244, 6.604, 5.514], [13.521, 8.82, 6.935], [6.082, 14.457, 8.209], [10.649, 9.514, 8.076], [3.282, 8.563, 10.361], [14.304, 11.751, 1.261], [7.62, 4.523, 8.325], [9.214, 2.644, 8.766], [10.018, 7.135, 7.651], [0.002, 13.2, 10.743], [13.534, 6.417, 6.399], [4.754, 12.527, 9.014], [5.093, 0.693, 0.672], [11.336, 2.452, 2.215], [2.476, 7.711, 6.009], [2.682, 3.762, 5.453], [14.098, 4.382, 3.799], [13.724, 10.491, 12.347], [2.527, 3.452, 10.561], [10.399, 4.294, 5.891], [7.595, 4.539, 5.713], [7.768, 9.986, 6.438], [7.681, 12.264, 1.257], [2.363, 0.22, 3.638], [13.414, 14.446, 3.884], [8.43, 10.275, 8.847], [6.397, 8.988, 12.501], [4.437, 2.716, 11.934], [11.526, 14.533, 2.224], [0.681, 8.092, 1.266], [13.303, 11.202, 10.009], [10.726, 5.181, 11.369]], "Se": [[10.787, 5.131, 13.786], [11.322, 3.581, 7.966], [13.634, 3.077, 12.506], [14.194, 2.068, 9.252], [1.835, 5.137, 3.647], [9.144, 11.94, 3.167], [11.548, 2.539, 4.639], [7.14, 13.18, 6.373], [7.91, 7.576, 6.558], [1.226, 9.511, 6.959], [2.049, 10.613, 9.924], [3.186, 12.752, 7.204], [8.443, 5.474, 2.1], [4.501, 8.479, 7.044], [9.538, 3.084, 11.141], [5.24, 5.311, 5.409], [10.08, 10.428, 5.901], [13.413, 8.112, 12.503], [8.601, 10.287, 0.198], [5.656, 9.055, 10.198], [11.523, 7.348, 1.457], [1.65, 10.305, 1.287], [14.343, 12.211, 3.636], [14.441, 7.998, 3.531], [5.725, 3.207, 8.741]], "Te": [[12.173, 9.146, 3.184], [3.705, 13.931, 11.046], [13.944, 2.803, 1.686], [2.927, 8.43, 12.961], [8.799, 14.257, 14.472], [2.255, 5.674, 7.77], [6.227, 14.067, 13.149], [7.974, 1.273, 3.108], [0.278, 2.619, 5.615], [13.113, 13.96, 12.921], [12.255, 13.969, 6.275], [11.6, 11.623, 13.559], [3.276, 2.372, 14.305], [0.959, 13.844, 0.139], [11.334, 12.976, 10.002], [1.47, 5.696, 11.345], [4.587, 10.565, 13.553], [5.655, 5.017, 12.225], [4.09, 2.179, 3.492], [1.502, 0.748, 8.081], [3.568, 13.284, 1.719], [7.916, 13.97, 10.041], [4.287, 11.064, 4.846], [6.034, 9.679, 3.143], [7.423, 1.938, 5.777], [0.477, 4.77, 13.789], [4.048, 7.806, 2.737], [4.836, 6.409, 0.472], [8.69, 6.845, 10.925], [0.097, 13.07, 7.117], [13.273, 7.105, 8.929], [10.16, 9.107, 11.831]]}}, "structure_relaxed_by_dft": {"cubic_cell_side_angstrom": 14.629, "positions_angstrom": {"As": [[6.286, 4.56, 1.9], [8.304, 10.606, 12.623], [9.127, 12.759, 7.96], [0.664, 1.805, 11.43], [4.986, 6.052, 7.818], [12.608, 8.639, 0.186], [1.945, 12.056, 12.168], [4.039, 0.469, 5.331], [5.192, 13.439, 3.838], [8.584, 5.778, 14.362], [7.052, 3.832, 14.243], [9.99, 14.327, 3.907], [11.512, 6.516, 5.596], [13.515, 8.593, 7.28], [6.232, 0.047, 8.807], [10.634, 9.6, 7.966], [3.378, 8.58, 10.635], [13.834, 12.059, 1.485], [7.606, 4.511, 8.105], [8.993, 2.486, 8.62], [9.882, 7.262, 7.334], [0.134, 13.165, 10.76], [13.64, 6.184, 6.796], [4.828, 12.702, 9.334], [5.219, 0.518, 0.586], [11.607, 2.597, 2.369], [2.569, 7.965, 6.214], [3.18, 4.116, 5.451], [14.441, 4.337, 4.089], [13.964, 10.399, 12.291], [2.537, 3.272, 10.581], [10.425, 4.313, 5.855], [7.672, 4.558, 5.553], [8.382, 10.287, 5.639], [8.067, 12.239, 1.301], [1.989, 0.884, 3.942], [13.596, 0.011, 4.042], [8.296, 10.427, 8.133], [6.437, 8.971, 12.757], [4.489, 2.605, 11.981], [11.768, 0.104, 2.269], [0.171, 8.329, 1.404], [13.54, 11.196, 9.903], [10.505, 4.922, 11.33]], "Se": [[10.568, 4.512, 13.724], [11.08, 3.594, 8.038], [13.752, 3.265, 12.637], [14.158, 1.984, 9.322], [1.987, 5.383, 3.76], [9.782, 12.078, 2.992], [11.815, 2.631, 4.795], [7.003, 13.526, 6.841], [8.255, 7.865, 5.65], [1.088, 9.478, 7.362], [2.223, 10.688, 10.181], [3.332, 13.018, 7.467], [8.513, 5.522, 2.149], [4.474, 8.822, 7.219], [9.18, 2.908, 11.0], [5.335, 5.694, 5.388], [10.781, 10.593, 5.737], [13.587, 8.049, 12.552], [8.864, 10.129, 0.323], [5.732, 9.079, 10.442], [11.472, 6.804, 1.245], [1.016, 10.529, 0.972], [0.074, 12.532, 3.711], [13.897, 8.441, 3.638], [5.402, 3.618, 8.406]], "Te": [[11.422, 8.703, 2.952], [3.694, 13.99, 11.381], [14.236, 2.914, 1.878], [3.039, 8.508, 13.253], [9.01, 14.173, 14.42], [2.357, 5.691, 7.773], [6.368, 13.91, 13.136], [8.119, 1.204, 2.843], [0.809, 2.498, 5.788], [12.908, 13.856, 12.598], [12.428, 14.109, 6.405], [11.843, 11.448, 13.539], [3.272, 2.023, 14.223], [0.332, 14.017, 0.105], [11.551, 12.908, 9.869], [1.705, 5.589, 11.378], [4.703, 10.657, 13.779], [5.457, 4.984, 12.497], [4.131, 2.364, 3.422], [1.577, 0.51, 8.377], [3.595, 13.413, 1.734], [8.259, 13.703, 10.258], [4.532, 11.204, 5.102], [6.036, 9.743, 3.272], [7.495, 1.941, 5.495], [0.776, 4.752, 13.869], [3.821, 8.161, 2.725], [4.743, 6.447, 0.76], [8.57, 6.722, 10.927], [0.191, 13.041, 7.087], [13.171, 6.911, 9.279], [10.039, 9.03, 11.408]]}}, "run_times": ["melt and quench on a learned NEP in LAMMPS, and an anneal on PET-MAD-S 1.6, 6 runs (97 to 101 atoms): 673 to 847 s each on 4 vCPUs (Intel Xeon).", "r²SCAN+rVV10 relaxation in VASP, 6 runs (97 to 101 atoms): 513 to 1,456 s each on 16 vCPUs (AMD EPYC, Intel Xeon).", "r²SCAN response to a field in VASP, with no result: 62 s on 16 vCPUs (Intel Xeon).", "r²SCAN+rVV10 elastic constants in VASP, 6 runs (97 to 101 atoms): 599 to 1,337 s each on 16 vCPUs (AMD EPYC, Intel Xeon).", "HSE06 levels in VASP, 4 runs (97 to 101 atoms): 156 to 240 s each on 16 vCPUs (AMD EPYC, Intel Xeon).", "r²SCAN optical spectrum in VASP, 4 runs (97 to 101 atoms): 420 to 562 s each on 16 vCPUs (AMD EPYC, Intel Xeon).", "r²SCAN response to a field in VASP, 3 runs (99 to 101 atoms): 3,053 to 7,037 s each on 16 vCPUs (AMD EPYC, Intel Xeon).", "r²SCAN+rVV10 force constants in VASP, 3 runs (99 to 101 atoms): 534 to 616 s each on 16 vCPUs (AMD EPYC, Intel Xeon)."]}